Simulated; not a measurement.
{"formula": "CsVHP3O10", "space_group": "C2/c", "property": "relaxed structure and formation energy", "method": {"name": "r²SCAN+U (U = 1 eV on V)", "program": "dft", "known_error": "On oxides and halides with a U in our tests, it missed measured formation enthalpies by 0.03 eV per atom and volumes by 1% on average. Its competing phases and elements may have used any of our builds. Put on one zero, their energies agreed within 0.13 meV per atom in nine of ten, but about one magnetic run in fifty ended in another state."}, "notes": ["A learned potential took the relaxation's first steps, and DFT finished it. No distortion of lower symmetry was looked for, except any that an order of spins or orbitals brings, so the crystal may be unstable against one.", "The hull is built from a list of measured and predicted phases of these elements, in the same method. Most of those were relaxed by a learned potential and then loosely by DFT, which in a few left the potential's cell as it was.", "The energies of the metals with a U, and of O₂, F₂ and Cl₂, each have a shift that is fitted to measured formation enthalpies.", "A label such as P1 counts that element's sites, in the structure's order.", "The formation energy is relative to bcc Cs, V's fitted energy, H₂ molecules, black P (measured enthalpies usually start from red P or else from white P, which lies higher) and O₂'s fitted energy.", "Our list of phases has no other structure of this formula, so none was compared.", "In our tests on oxides, the gap in r²SCAN with a U missed measured ones by 0.5 eV on average, and was about as often too wide as too narrow.", "r²SCAN+U can choose the wrong magnetic order, or give one to a crystal that really has none."], "caution": "Some of these results are doubtful; see the notes after them.", "structure": {"cell": {"a": 12.144, "b": 8.787, "c": 9.018, "beta": 110.63}, "sites": [["Cs", "4e", 0, 0.0599, 0.25], ["V", "4c", 0.25, 0.25, 0], ["H", "4d", 0.25, 0.25, 0.5], ["P", "4e", 0, 0.6247, 0.25], ["P", "8f", 0.2068, 0.4395, 0.301], ["O", "8f", 0.0718, 0.287, 0.8933], ["O", "8f", 0.0827, 0.4854, 0.6955], ["O", "8f", 0.1753, 0.3197, 0.401], ["O", "8f", 0.2138, 0.065, 0.1013], ["O", "8f", 0.2407, 0.125, 0.8139]], "relaxed_in": "r²SCAN+U (U = 1 eV on V)", "before_relaxation": {"source": "a calculated one from the Materials Project", "space_group": "C2/c", "cell": {"a": 12.315, "b": 8.871, "c": 9.217, "beta": 110.95}, "sites": [["Cs", "4e", 0, 0.064, 0.25], ["V", "4c", 0.25, 0.25, 0], ["H", "4d", 0.25, 0.25, 0.5], ["P", "4e", 0, 0.6241, 0.25], ["P", "8f", 0.2073, 0.4397, 0.2998], ["O", "8f", 0.0717, 0.2872, 0.8917], ["O", "8f", 0.0823, 0.4862, 0.6968], ["O", "8f", 0.1774, 0.3182, 0.3978], ["O", "8f", 0.2137, 0.0652, 0.1027], ["O", "8f", 0.2421, 0.1219, 0.816]]}}, "values": {"formation_energy_eV_per_atom": -2.432, "energy_above_hull_meV_per_atom": 0, "band_gap_eV": 1.83, "gap_is_direct": false, "least_direct_gap_eV": 1.84, "density_g_per_cm3": 3.23, "volume_Å3_per_atom": 14.07, "magnetic_order": "antiferromagnetic", "kind_of_order_is_decided_in_this_method": true, "net_moment_μB_per_formula_unit": 0.0, "dimensions_of_bonding": 3, "is_polar": false, "nearest_neighbours_Å": {"H–O": 1.19, "P–O": 1.5, "V–O": 1.97, "Cs–O": 3.09}, "neighbours": {"Cs": "10 O at 3.09 to 3.49 Å [6 more O at 4.13 to 4.22 Å]", "V": "6 O (2 at 1.97, 2 at 1.99 and 2 at 2.06 Å) [VO₆ octahedron]", "H": "2 O at 1.19 Å (180° apart)", "P1 and P2": "4 O at 1.50 to 1.61 Å", "O1 and O5": "1 P at 1.50 to 1.51 Å, 1 V at 1.97 to 2.06 Å (P–O–V 133 to 152°) and 1 Cs at 3.21 to 3.31 Å", "O2": "2 P at 1.59 and 1.61 Å (129° apart)", "O3": "1 H at 1.19 Å, 1 P at 1.52 Å and 1 Cs at 3.09 Å", "O4": "1 P at 1.52 Å, 1 V at 1.99 Å (P–O–V 131°) and 2 Cs at 3.32 and 3.49 Å"}, "shortest_distances_of_other_pairs_Å": {"Cs–P": 3.82}, "lowest_mixture_of_other_formulas": [{"formula": "CsV2P5O16", "space_group": "Pc", "share_of_atoms": 0.6, "formation_energy_eV_per_atom": -2.54, "structure_is_from": "the Materials Project"}, {"formula": "CsH5P2O8", "space_group": "P2_1/c", "share_of_atoms": 0.2, "formation_energy_eV_per_atom": -1.879, "structure_is_from": "the Materials Project"}, {"formula": "CsVP2O7", "space_group": "P2_1/c", "share_of_atoms": 0.138, "formation_energy_eV_per_atom": -2.602, "structure_is_from": "the Materials Project"}, {"formula": "CsPO3", "space_group": "P2_1/c", "share_of_atoms": 0.062, "formation_energy_eV_per_atom": -2.541, "structure_is_from": "the Materials Project"}], "energy_above_that_mixture_meV_per_atom": -16}, "notes_on_the_results": {"notes": ["Its formula gives only the ratio of its atoms. Judged by their distances, some form H2P3O10 and P3O10 groups.", "The lowest orders that were compared lie within 1 meV per magnetic atom of each other, so in this method the crystal would order only below about 10 K, if at all, unless other pairs of spins couple more strongly.", "Through its 6 O, V shares corners with 6 P. Through its 4 O, P1 shares corners with 2 V and 2 P (P–O–P 129°). Through its 4 O, P2 shares corners with 2 V and 1 P (P–O–P 129°). That count leaves out Cs.", "The relaxed crystal is itself among the listed phases, one from the Materials Project, and the Materials Project or the COD lists a sample in its space group.", "Occupations of the d shells' natural orbitals, out of 1 for each spin, with U = 1 eV on V: V, majority 0.99 × 2, 0.25, 0.19, 0.14 and minority 0.20, 0.18, 0.10, 0.06, 0.05.", "The electrons with a U may settle in several states, and this is the lowest that a search found in this cell.", "The band gap is indirect, from the zone-boundary point k = (1, 0, −0.5) to the zone-boundary point k = (1, 0, 0). The least direct gap lies at the zone-boundary point k = (1, 0, 0). Here k is in the reciprocal axes of the conventional cell."]}, "run_times": {"relaxation_and_ground_state": ["The learned potential PET-OMat, first guess at the structure, which DFT may not use (32 atoms): 11 s on 4 vCPUs (AMD EPYC).", "r²SCAN+U single point, 14 runs (spin-polarised): from 10 s (32 atoms, 24 k-points, light settings) to 41 s (32 atoms, 84 k-points) on 16 vCPUs (AMD EPYC), summing to 4.3 min.", "r²SCAN+U single point (32 atoms, 24 k-points, light settings): 33 s on 4 vCPUs (AMD EPYC).", "r²SCAN+U search for the lowest filling of the orbitals, 2 runs (32 atoms, 9 k-points, spin-polarised, light settings): 45 s to 5.0 min each on 4 vCPUs (AMD EPYC).", "r²SCAN+U relaxation (32 atoms, 24 k-points, spin-polarised, 7 steps): 27 s on 16 vCPUs (AMD EPYC).", "r²SCAN+U single point with band energies, 2 runs (32 atoms, 84 k-points, spin-polarised): 33 s (bands at 15 k-points) and 57 s (bands at 106 k-points) on 16 vCPUs (AMD EPYC).", "Together these used 2.1 vCPU-hours."]}}